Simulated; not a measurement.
{"formula": "CrPt4CuGa2", "space_group": "P4/mmm", "property": "altermagnetism and spin splitting", "method": {"name": "r²SCAN", "program": "dft", "known_error": "Its classing of a given order agreed with a second analysis for all 137 antiferromagnets in our tests, so it is as sure as the calculated order and structure."}, "notes": ["In the calculated order, spins are opposed in half of the Cr–Cr pairs at 3.99 Å and in all at 5.64 Å. The real crystal's pattern can be another.", "The values leave out spin–orbit coupling.", "The remaining notes are on the crystal's structure and ground state.", "r²SCAN puts the magnetic metals Cr, Fe and Co too low in energy beside many of their compounds, so one that has been made can seem unstable, most of all where that element is among its competing phases.", "r²SCAN can give a metal moments that are too large, or that the real one lacks, and can choose the wrong order."], "caution": "The crystal's structure or ground state is in some doubt; see the notes after the results.", "structure": {"cell": {"a": 3.99, "c": 7.19}, "sites": [["Cr", "1a", 0, 0, 0], ["Pt", "4i", 0, 0.5, 0.2534], ["Cu", "1d", 0.5, 0.5, 0.5], ["Ga", "1b", 0, 0, 0.5], ["Ga", "1c", 0.5, 0.5, 0]], "relaxed_in": "r²SCAN", "starting_structure": "a calculated one from the Open Quantum Materials Database"}, "values": {"is_altermagnet": false, "largest_spin_moment_within_a_sphere_μB": 3.36}, "ground_state": {"method": "r²SCAN", "program": "dft", "energy_above_hull_meV_per_atom": 33, "magnetic_order": "antiferromagnetic"}, "notes_on_the_results": {"notes": ["It isn't an altermagnet, since a translation takes one spin's atoms to the other's, which makes the two spins' bands the same at every k-point. None of the orders that were searched is one.", "The remaining notes are on the crystal's structure and ground state.", "In its magnetic order, a distortion strains the crystal by up to 0.2%, which is averaged out in the structure that is given."]}}